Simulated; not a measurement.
{"formula": "Cs4RbNaBi2", "space_group": "P-6m2", "property": "Bader charges", "method": {"name": "r²SCAN+rVV10, with Bader's analysis of the density", "program": "our DFT code", "known_error": "In our tests on over 100 crystals, our DFT code's and VASP's mean charges of an element differed by 0.01 e in the median, and by about 0.3 e at most, in perchlorates, where our DFT code's match a calculation with all the electrons."}, "notes": ["Sites are numbered by element in the order of the structure's list, and are given only where an element's atoms differ by 0.05 e or more.", "A Bader charge is not an oxidation state: in a salt it's usually smaller, and in an alloy it also counts how the atoms share the space.", "Our own script averages the atoms' charges, and gives any maximum of the density on a bond between two like atoms of a non-metal or metalloid to those atoms.", "The values leave out spin–orbit coupling.", "The remaining notes are on the crystal's structure and ground state.", "Without spin–orbit coupling, the gap in r²SCAN+rVV10 of a compound of Pb, Bi or Po can be far wider than the real one, as it is in PbTe and Bi₂Te₃.", "With spin–orbit coupling a gap in r²SCAN+rVV10 is usually too narrow, so it needn't be nearer the real one than the gap without."], "values": {"mean_charges_e": {"Cs": 0.62, "Rb": 0.65, "Na": 0.74, "Bi": -1.93}, "charges_of_unlike_sites_e": {"Bi1": -1.87, "Bi2": -1.99}, "mean_basin_volumes_Å3": {"Cs": 45.7, "Rb": 33.4, "Na": 17.2, "Bi": 79.6}}, "structure": {"cell": {"a": 6.209, "c": 12.09}, "sites": [["Cs", "2g", 0, 0, 0.3355], ["Cs", "2h", "1/3", "2/3", 0.1655], ["Rb", "1e", "2/3", "1/3", 0], ["Na", "1f", "2/3", "1/3", 0.5], ["Bi", "1a", 0, 0, 0], ["Bi", "1d", "1/3", "2/3", 0.5]], "relaxed_in": "r²SCAN+rVV10", "starting_structure": "a calculated one from the Open Quantum Materials Database"}, "ground_state": {"method": "r²SCAN+rVV10", "program": "our DFT code", "energy_above_hull_meV_per_atom": 27, "magnetic_order": "none"}, "notes_on_the_results": {"notes": ["The basins leave out 3% of the cell, where the density is under 0.001 electrons per bohr³.", "The remaining notes are on the crystal's structure and ground state.", "Spin–orbit coupling takes the ground state's density of states at the Fermi level from 0.00 to 0.49 per eV per atom."]}, "run_times": {"this_property": ["Our DFT code, r²SCAN+rVV10 single point with Bader charges (8 atoms, 108 k-points): 50 s on 4 vCPUs (Intel Xeon)."]}}